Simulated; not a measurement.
{"formula": "YTi2Co3", "space_group": "P4/mmm", "property": "magnetic moments under pressure", "method": {"name": "r²SCAN, from cells of slightly less and more volume with the shape and atoms relaxed, at 0 K", "program": "dft", "known_error": "In our tests of r²SCAN on three strongly magnetic metals, the net moment's fall with pressure was within 12% of the measured one in two of them, but three times too small in YFe₂, and in 29 crystals whose d ln m/d ln V was 1 or more, another meta-GGA found no magnetic order in half, and typically differed by a factor of two in the rest."}, "notes": ["The remaining notes are on the crystal's structure and ground state.", "r²SCAN puts the magnetic metals Cr, Fe and Co too low in energy beside many of their compounds, so one that has been made can seem unstable, most of all where that element is among its competing phases.", "r²SCAN can give a metal moments that are too large, or that the real one lacks, and can choose the wrong order."], "values": {"log_moment_slope_with_log_volume": 1.87, "hydrostatic_bulk_modulus_GPa": 125}, "structure": {"cell": {"a": 3.079, "c": 9.555}, "sites": [["Y", "1a", 0, 0, 0], ["Ti", "2g", 0, 0, 0.3435], ["Co", "1d", 0.5, 0.5, 0.5], ["Co", "2h", 0.5, 0.5, 0.2073]], "relaxed_in": "r²SCAN", "starting_structure": "a calculated one from the Alexandria database"}, "ground_state": {"method": "r²SCAN", "program": "dft", "energy_above_hull_meV_per_atom": 40, "magnetic_order": "ferromagnetic"}, "notes_on_the_results": {"notes": ["With 2% less and more volume (steps of 0.02 in ln V), and the shape and atoms relaxed, in the same magnetic order, the pressure changes by +2.62 and −2.39 GPa, which is a bulk modulus of 125 GPa. Each 1% of volume changes a by 0.35% and c by 0.30%.", "The integral of the spin density's size, which is 0.99 μB per atom, changes by −3.72% when squeezed and by +3.77% when stretched, so d ln m/d ln V is 1.87. The net moment changes by 0.000 and −0.004 μB per formula unit."]}, "run_times": {"this_property": ["r²SCAN relaxation in a fixed cell, 5 runs (6 atoms, 972 k-points, spin-polarised): from 6 s (1 step) to 16 s (3 steps) on 16 vCPUs, summing to 49 s."]}}